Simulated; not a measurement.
{"formula": "RbK2UCl6", "space_group": "R3", "property": "magnetic ground state among collinear orders", "method": {"name": "r²SCAN+U (U = 1 eV on uranium)", "program": "dft", "known_error": "On oxides and halides of Ce and uranium we have tested it on only two measured magnets, which are too few to give its error."}, "notes": ["The moments are spins alone, and a site's is that within a sphere whose radius is about 0.4 of its atom's shortest bond.", "The values with spin–orbit coupling rest on a further run, with no atom moved and the spins started along c. All the others leave it out. A small change in an actinide's spin doesn't show that the coupling matters little.", "The moments on uranium are the spins alone, without the orbital moment, which opposes the spin and is usually as large or larger. The real moments on uranium, and their order, may be quite different, or they may vanish.", "In our tests on UO₂, CeO₂ and CeF₃, the gap in r²SCAN+U was about 1 to 3 eV too narrow (against the measured gaps in Chen and Kaltsoyannis, J. Phys. Chem. C 126, 11426, 2022; Lukens et al., Chemical Science, 2023; and Itoh et al., Journal of Luminescence, 2009).", "With spin–orbit coupling a gap in r²SCAN+U is usually too narrow, so it needn't be nearer the real one than the gap without."], "caution": "Some of these results are doubtful; see the notes after them.", "values": {"magnetic_order": "ferromagnetic", "kind_of_order_is_decided_in_this_method": false, "net_moment_μB_per_formula_unit": 3.0, "magnetisation_T": 0.098, "site_moments_μB": {"U": 2.73}, "with_spin_orbit": {"sizes_of_spin_moments_μB": {"U": 2.62}, "net_spin_moment_μB_per_formula_unit": 2.9}, "without_it_on_the_same_k_points": {"sizes_of_spin_moments_μB": {"U": 2.73}, "net_spin_moment_μB_per_formula_unit": 3.0}}, "structure": {"cell": {"a": 7.814, "c": 20.325}, "sites": [["Rb", "3a", 0, 0, 0], ["K", "3a", 0, 0, 0.2067], ["K", "3a", 0, 0, 0.7178], ["U", "3a", 0, 0, 0.5111], ["Cl", "9b", 0.0463, 0.3423, 0.1084], ["Cl", "9b", 0.0626, 0.672, 0.2654]], "relaxed_in": "r²SCAN+U (U = 1 eV on uranium)", "starting_structure": "a calculated one from the Alexandria database"}, "ground_state": {"method": "r²SCAN+U", "program": "dft", "energy_above_hull_meV_per_atom": 38}, "notes_on_the_results": {"notes": ["The magnetic order is undecided, since the lowest states are too close to rank with confidence. One of them has opposed spins and no net moment, and the values are for another. The spins lie 7.8 Å or more apart and hardly couple, so they would be paramagnetic at all but the lowest temperatures.", "This is the lowest state found from five collinear starts. With the full k-points, and relaxed only where that promised a gain, the best other state, in which the share of U–U pairs that are opposed is none at 7.81 Å and all at 8.14 Å, lies within 0.1 meV per U of it.", "The electrons with a U may settle in several states, and this is the lowest that a search found in this cell. A run that starts from free atoms' orbitals, with high parallel spins, ends instead in a metal. That lies 75 meV per atom above the lowest state that a search of the orbitals finds, with both on a starting guess that a learned potential had relaxed and DFT hadn't."]}}